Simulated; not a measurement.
{"title": "A matched pair for the selective deposition of Ru: Ru(tmm)(CO)₃, with CF₃C₂H₄SH as the inhibitor, on TiN(100) and on Si₃N₄", "precursor": "Ru(tmm)(CO)₃ [tricarbonyl(trimethylenemethane)ruthenium]", "inhibitor": "CF₃C₂H₄SH [3,3,3-trifluoropropanethiol]", "series": ["Selective deposition: Ru(tmm)(CO)₃ [tricarbonyl(trimethylenemethane)ruthenium], after each inhibitor, on two surfaces. The first is bare TiN(100), and the second is amorphous Si₃N₄ with 4.3 NH₂ and 4.3 NH per nm²"], "method": "Plane-wave PAW DFT, on periodic slabs. Learned potentials quenched any glass and proposed the poses and paths, and r²SCAN+rVV10 refined the lowest, so it gives the structures, bond lengths and charges. The other functionals' energies are single points on those structures, with hybrids only where the slab has a gap. A lower pose or path may exist, and only a few sorts of first reaction were searched. On a layer those were up to three sorts at what is left of the surface, and one attack on the inhibitor.", "known_errors": "Such calculations failed our test of whether they predict a measured selectivity. A kinetic rule, which we fixed beforehand, turned their energies into a call of growth on one surface, on the other, or with no selectivity. It was right for 22 of 50 published cases (44%), where always saying “no selectivity” is right for 25. Of the 25 selective cases it got 6 and had 3 backwards, and it called 9 of the other 25 selective. Where all the functionals agreed it was right for 19 of 38. On 24 further cases it got 11, as does that same guess. This tests the slabs, the energies and that rule together, and says nothing of any one energy's accuracy. The simpler comparisons of rates that are given here weren't tested themselves, and neither they nor the methods' agreement should be read as a forecast of whether or where a film grows. Each surface is one small, ideal patch, which is taken to stay as it is. A rate is that of the most reactive site that was found, however scarce, so a face with few such sites can seem as reactive as one with many. Steps, grain boundaries, dirt, later reactions, the precursor's decomposition in the gas and the growth of nuclei are left out, so a ratio of first steps' rates isn't a film's selectivity. This method's transition states missed our check against measurements: r²SCAN+rVV10 put 18 of 19, mostly of small molecules on silicon and metals, lower against the gas than experiments do, and was off by 0.38 eV on average (76% of their mean size, or 3.7 decades in a rate at 250 °C), and rev-vdW-DF2 by 0.30 eV (59%). A second check judged r²SCAN+rVV10's mean errors by pass marks that we fixed beforehand. Its measurements are mostly of small molecules, and its desorptions mostly of weakly bound ones, near 200 K. The 55 free-energy barriers to desorption from metals were 22% off, mostly too high, which passes, but is no better than guessing one value for all (rev-vdW-DF2 was 30% off, mostly too low, and misses). Without Au and Ag r²SCAN+rVV10's error is 32%, which would miss. The 31 on bare oxides and graphite were 18% off, which passes (rev-vdW-DF2 was 29% off, and misses). The 20 prefactors of desorption were 1.5 decades off, mostly too high, which only just passes, but is no better than guessing one value for all. The 16 free-energy barriers to a first reaction on metals were 26% off, mostly too low, which misses (rev-vdW-DF2 was 26% off, mostly too low, and misses). The 14 free-energy barriers to a layer's decomposition on metals were 51% off, mostly too high, which misses, and is no better than guessing one value for all (rev-vdW-DF2 was 50% off, and misses). The worst was four times too high, in a perfect layer that left its fragments no free site, and 3 more layers gave no value. The 10 chances that a precursor reacts at a collision were 4.2 decades off, too high in 8, which misses, and is no better than guessing one value for all (rev-vdW-DF2 was 4.0 decades off, too high in 8, and misses). About half of those references are our estimates from the dose that saturates a face, whereas the calculation is for its best site. The 12 chances that H₂ or CH₄ reacts at a collision with a metal were 1.6 decades off, too high in 12, which passes (rev-vdW-DF2 was 1.0 decades off, too high in 10, and passes). The 43 full layers' densities were 27% off, which misses. On metals the outcome was right for 42 of 43 molecules that react on heating, and 18 of 27 that leave whole, which misses. Another 5 of its slowest cases hadn't ended. No rate was checked for a precursor of Mo, Ru or Hf, on a native oxide, or for any precursor on a layer. The Si₃N₄ slab isn't in its lowest form. The values here count from the slab as it was prepared, unless they say otherwise.", "definitions": "Energies are electronic ones, in eV, with no zero-point term. A binding energy, a top and a reaction energy count from the surface and the molecule apart, and are negative where they lie lower. A reaction's top is its highest saddle, or what stands in for one, and its products may lie higher still. Its barrier is that top above the whole molecule's bound state, as it's given. No barrier was searched between that state and the gas or a path's start, so the desorption barrier is taken as the binding's size. A reaction's values are those of the site where its path was followed, and its product may lie lower at another. A table of the fastest reaction's rates takes each method's own fastest at each temperature. But on a layer each reaction's way in from the gas was followed too, and gives the top where it's the harder step. A layer's loss counts from the intact layer, with any co-reactant apart. It's that of one of the better-held molecules, so a weaker one may go sooner, and the last ones later. A method that has no value for it is given r²SCAN+rVV10's in the fates. Those and the uptakes are a freshly dosed layer's, before any co-reactant. A star marks what is bound to the surface, and ·H a molecule or ligand that has taken up a hydrogen.", "rates": {"about": "Rates are by transition-state theory, from each named method's energies on r²SCAN+rVV10's structures, with a value for each temperature. The spread is the range of the methods' logarithms. rev-vdW-DF2 and optB88-vdW are close kin, so their agreement shows little. Gases are ideal, with their translation, rigid rotation, symmetry number and spin. Calculated vibrations are r²SCAN+rVV10's harmonic ones, of the whole molecule and of the surface's light atoms that it engages. A small imaginary one counts as real, and any under 50 cm⁻¹ is raised to that. Estimated vibrations come from a rule of ours, which turns a gas's rigid motions into soft vibrations and is fitted to calculated ones, so their prefactors are only typical ones. On 919 calculated states, most of them outside that fit, it misses the free energy's thermal part by 12% on average (about 13-fold in a rate at 280 °C), and by far more with bulky ligands, so it's shifted to match a like calculated state where there is one. For a bulky precursor that is bonded or reacting on an insulator's layer, that shift instead comes from fits of ours to how tightly its structure is held, made on about 4,000 calculated states. With each face left out in turn, they miss those states' thermal part by 5% on average (about threefold in a rate at 250 °C). They're less sure in the most crowded states, and at a top that is no saddle. On a conductor's layer the same fits are used, and are less sure, since they were made on insulators. They're corrected there by half of their mean miss on the clean face, for that precursor or else for others. Every site is taken to cover 0.2 nm², to match the calculated one, to ignore its neighbours and to trap each molecule that strikes it while it's empty. Desorption follows from that by detailed balance. “At once” marks a constant over kT/h, about 10¹³ s⁻¹, where this theory fails and no spread is given. A reaction's rate is how fast an unreacted site is converted for good, if that were its only reaction. A product can fall back until its by-product leaves, or until a further step uses it up, which is assumed to take a second. Only the time that a site spends unreacted is counted, so a rate can exceed that step's. A layer's group that leaves as a molecule counts as lost only once it's in the gas. An H atom that splits off an arriving molecule on a metal is assumed not to return. The rate includes the wait for a molecule, so it can't exceed the collisions, and methods that all reach that limit may still differ on the barrier. Tunnelling, other conformers and a weakly bound molecule's free gliding are left out, so the spread isn't the whole error. These are single steps on an ideal face, and not rates of growth.", "celsius": [150, 250, 350], "pressures_Pa": {"precursor": 10, "inhibitor": 100}}, "surfaces": {"TiN(100)": {"is": "bare TiN(100)", "work_function_eV": {"r²SCAN+rVV10": 2.79}}, "Si₃N₄": {"is": "amorphous Si₃N₄ with 4.3 NH₂ and 4.3 NH per nm²", "note": "This is one patch of 1.2 nm² of one glass, whose sites differ from each other and from other patches'. Its top has tetrahedra that share an edge, which may be unusually reactive.", "slab's_band_edges_from_the_vacuum_eV": {"r²SCAN+rVV10": {"highest_filled": -4.53, "lowest_empty": -0.76}, "HSE06-D3(BJ)": {"highest_filled": -5.15, "lowest_empty": -0.75}}}}, "precursor_on_the_clean_surfaces": {"TiN(100)": {"cell": "1.16 nm², 104 atoms before the gas, 3×3 k-points and 540 eV", "whole_molecule": {"held_by": "2 bonds between its C and the face's Ti and 3 bonds between its O and the face's Ti", "shortest_distances_Å": {"its C to the face's Ti": 2.13, "its O to the face's Ti": 2.13}, "its_most_stretched_bond": "C–O, by 8%", "bader_charge_of_the_bound_molecule_e": -1.15, "binding_energy_eV": {"r²SCAN+rVV10": -1.53, "rev-vdW-DF2": -1.04, "optB88-vdW": -1.26, "spread": "0.49 eV (32%)"}, "vibrations": "calculated", "desorption": {"log10_prefactor_per_second_at_250_C": 19.3, "log10_rate_constant_per_second": {"r²SCAN+rVV10": [1.7, 5.1, 7.4], "rev-vdW-DF2": [7.6, 9.9, 11.4], "optB88-vdW": [5.0, 7.8, 9.6], "spread": [5.9, 4.8, 4.0]}}}, "fastest_reaction_by_r²SCAN+rVV10_at_250_C": {"equation": "Ru(tmm)(CO)₃ → Ru(tmm)(CO)₂* + CO*", "doubts": ["Some of these results are doubtful; see the notes after them."], "sort": "scission of its Ru–CO bond", "lengths_at_its_top_Å": {"Ru–C, parting": 2.74}, "bader_charge_of_the_gas's_atoms_at_its_end_e": -1.15, "reaction_energy_eV": {"r²SCAN+rVV10": -1.75, "rev-vdW-DF2": -1.32, "optB88-vdW": -1.57, "spread": "0.43 eV (25%)"}, "vibrations": "calculated", "log10_prefactor_per_second_at_250_C": 13.1, "notes_on_the_results": {"doubts": ["By r²SCAN+rVV10 at 250 °C its product mostly falls back, so its rate rests on the assumed further step, and would be higher if that is quicker, as when its parts move apart on the metal or one of them desorbs.", "Its reaction energy is that of a lower form of the product, to which no way was calculated."]}}, "other_reactions": [{"equation": "Ru(tmm)(CO)₃ → RuC₇H₆O₃*, with new covalent bonds", "r²SCAN+rVV10": {"reaction_energy_eV": -1.32}, "notes_on_the_results": {"doubts": ["At 250 °C its product mostly falls back."]}}, {"equation": "Ru(tmm)(CO)₃ → C₇H₅O₃Ru* + H*, by C–H scission, with the H going to the face's N", "r²SCAN+rVV10": {"reaction_energy_eV": 0.11}, "notes_on_the_results": {"doubts": ["At 250 °C its product mostly falls back."]}}]}, "Si₃N₄": {"cell": "1.16 nm², 105 atoms before the gas, 1×1 k-points and 540 eV", "whole_molecule": {"held_by": "no bond or hydrogen bond, going by distances", "shortest_distances_Å": {"its H to the face's N": 2.42}, "bader_charge_of_the_bound_molecule_e": -0.03, "binding_energy_eV": {"r²SCAN+rVV10": -0.68, "rev-vdW-DF2": -0.58, "optB88-vdW": -0.78, "HSE06-D3(BJ)": -0.76, "ωB97M-V": -0.72, "spread": "0.20 eV (29%)"}, "vibrations": "calculated", "desorption": {"log10_prefactor_per_second_at_250_C": 17.0, "log10_rate_constant_per_second": {"r²SCAN+rVV10": [10.3, 11.6, 12.4], "rev-vdW-DF2": [11.5, 12.6, "at once"], "optB88-vdW": [9.1, 10.6, 11.7], "HSE06-D3(BJ)": [9.3, 10.8, 11.8], "ωB97M-V": [9.8, 11.2, 12.1], "spread": [2.4, 2.0, null]}}}, "fastest_reaction_by_r²SCAN+rVV10_at_250_C": {"equation": "Ru(tmm)(CO)₃ → Ru(tmm)(CO)₂* + CO", "sort": "loss of its CO to the gas", "lengths_at_its_top_Å": {"Ru–C, parting": 2.59, "Ru–N, forming": 2.79}, "reaction_energy_with_the_by_product_in_the_gas_eV": {"r²SCAN+rVV10": 0.4, "rev-vdW-DF2": 0.5, "optB88-vdW": 0.27, "HSE06-D3(BJ)": 0.17, "ωB97M-V": 0.06, "spread": "0.44 eV (110%)"}, "desorption_barrier_of_the_by_product_eV": {"r²SCAN+rVV10": 0.23, "rev-vdW-DF2": 0.2, "optB88-vdW": 0.27, "HSE06-D3(BJ)": 0.23, "ωB97M-V": 0.22, "spread": "0.07 eV (30%)"}, "vibrations": "calculated", "log10_prefactor_per_second_at_250_C": 13.0}, "other_reactions": [{"equation": "N–H* + Ru(tmm)(CO)₃ → N–Ru(CO)₃(tmm·H)*", "doubts": ["Some of these results are doubtful; see the notes after them."], "r²SCAN+rVV10": {"reaction_energy_eV": -0.41}, "notes_on_the_results": {"doubts": ["At 250 °C its product mostly falls back.", "Its saddle is very loose, or another motion's.", "Its reaction energy is that of a lower form of the product, to which no way was calculated."]}}, {"equation": "Ru(tmm)(CO)₃ → RuC₇H₆O₃(NH₂)*, with what it took from the face in brackets", "r²SCAN+rVV10": {"reaction_energy_eV": -0.61}}]}}, "inhibitor_on_the_clean_surfaces": {"TiN(100)": {"cell": "1.16 nm², 104 atoms before the gas, 3×3 k-points and 570 eV", "whole_molecule": {"held_by": "1 bond between its S and the face's Ti", "shortest_distances_Å": {"its S to the face's Ti": 2.68}, "bader_charge_of_the_bound_molecule_e": -0.07, "binding_energy_eV": {"r²SCAN+rVV10": -0.99, "rev-vdW-DF2": -0.82, "optB88-vdW": -0.97, "spread": "0.17 eV (17%)"}, "vibrations": "calculated", "desorption": {"log10_prefactor_per_second_at_250_C": 17.8, "log10_rate_constant_per_second": {"r²SCAN+rVV10": [7.1, 9.2, 10.5], "rev-vdW-DF2": [9.1, 10.8, 11.9], "optB88-vdW": [7.4, 9.4, 10.7], "spread": [2.0, 1.6, 1.4]}}}, "fastest_reaction_by_r²SCAN+rVV10_at_250_C": {"equation": "CF₃C₂H₄SH → C₃H₄F₃S* + H*, by S–H scission, with the H going to the face's N", "doubts": ["Some of these results are doubtful; see the notes after them."], "sort": "scission of its S–H bond at the face's N", "lengths_at_its_top_Å": {"S–H, parting": 1.52, "H–N, forming": 1.51}, "bader_charge_of_the_gas's_atoms_at_its_end_e": -0.31, "vibrations": "calculated and estimated", "log10_prefactor_per_second_at_250_C": 13.2, "notes_on_the_results": {"doubts": ["By r²SCAN+rVV10 at 250 °C its H could return within a second, so its rate holds only if that H is carried off."]}}, "other_reactions": [{"equation": "CF₃C₂H₄SH → C₃H₄F₃S* + H*, by S–H scission, on the face's metal atoms"}, {"equation": "CF₃C₂H₄SH → C₃H₄F₃S* + H*, by C–H scission, with the H going to the face's N", "doubts": ["Some of these results are doubtful; see the notes after them."], "notes_on_the_results": {"doubts": ["At 250 °C its product mostly falls back.", "Its reaction energy is that of a lower form of the product, to which no way was calculated."]}}]}, "Si₃N₄": {"cell": "1.16 nm², 105 atoms before the gas, 1×1 k-points and 570 eV", "whole_molecule": {"held_by": "1 hydrogen bond between its H and the face's N and 1 hydrogen bond between its S and the face's H", "shortest_distances_Å": {"its H to the face's N": 2.03, "its S to the face's H": 2.59}, "bader_charge_of_the_bound_molecule_e": -0.05, "binding_energy_eV": {"r²SCAN+rVV10": -0.79, "rev-vdW-DF2": -0.72, "optB88-vdW": -0.88, "HSE06-D3(BJ)": -0.86, "ωB97M-V": -0.78, "spread": "0.16 eV (20%)"}, "vibrations": "calculated", "desorption": {"log10_prefactor_per_second_at_250_C": 17.6, "log10_rate_constant_per_second": {"r²SCAN+rVV10": [9.3, 10.9, 12.0], "rev-vdW-DF2": [10.1, 11.6, 12.5], "optB88-vdW": [8.3, 10.1, 11.2], "HSE06-D3(BJ)": [8.4, 10.2, 11.4], "ωB97M-V": [9.5, 11.0, 12.1], "spread": [1.8, 1.5, 1.3]}}}, "fastest_reaction_by_r²SCAN+rVV10_at_250_C": {"equation": "NH₂* + CF₃C₂H₄SH → C₃H₄F₃S* + NH₃", "sort": "condensation of its S–H with the face's N–H group", "lengths_at_its_top_Å": {"S–H, parting": 2.39, "H–N, forming": 1.02, "Si–S, forming": 2.79}, "reaction_energy_with_the_by_product_in_the_gas_eV": {"r²SCAN+rVV10": -0.35, "rev-vdW-DF2": -0.35, "optB88-vdW": -0.44, "HSE06-D3(BJ)": -0.45, "ωB97M-V": -0.36, "spread": "0.10 eV (29%)"}, "desorption_barrier_of_the_by_product_eV": {"r²SCAN+rVV10": 0.54, "rev-vdW-DF2": 0.51, "optB88-vdW": 0.57, "HSE06-D3(BJ)": 0.55, "ωB97M-V": 0.54, "spread": "0.06 eV (11%)"}, "vibrations": "calculated", "log10_prefactor_per_second_at_250_C": 11.7}, "other_reactions": [{"equation": "CF₃C₂H₄SH → C₃H₄F₃S* + H*, by S–H scission, opening one of the face's Si–N bonds", "notes_on_the_results": {"doubts": ["At 250 °C its product mostly falls back."]}}]}}, "inhibitor_layers": {"TiN(100)": {"form": "a layer of C₃H₄SF₃ from CF₃C₂H₄SH, held by S–Ti bonds (CF₃C₂H₄SH → C₃H₄SF₃* + ½ H₂)", "doubts": ["Some of these results are doubtful; see the notes after them."], "molecules_in_the_cell": 10, "molecules_per_nm2": 5.6, "height_Å": 6.5, "bonds_to_the_face": {"S–Ti": {"for_each_molecule": 2.0, "mean_Å": 2.61}}, "share_of_the_face_hidden_from_above": 1.0, "widest_opening_from_above_Å": 0.0, "widest_opening_with_one_missing_Å": 1.2, "energy_of_adding_the_first_eV": {"r²SCAN+rVV10": -1.69, "rev-vdW-DF2": -1.35, "optB88-vdW": -1.58, "spread": "0.34 eV (20%)"}, "loss_by_heat": {"equation": "C₃H₄F₃S* → C₃H₄F₃* + S*", "doubts": ["Like thiolates on this face pass their alkyl to a neighbour's S, over far lower tops. No such path was calculated here, so the layer may go sooner than this.", "Some of these results are doubtful; see the notes after them."], "reaction_energy_eV": {"r²SCAN+rVV10": 2.29, "rev-vdW-DF2": 2.46, "optB88-vdW": 2.33, "spread": "0.17 eV (7%)"}, "vibrations": "calculated and estimated", "notes_on_the_results": {"doubts": ["By r²SCAN+rVV10 at 250 °C its product mostly falls back, so its rate of crossing is an upper limit on its decomposing by this path.", "Bonds other than its own changed too, and the energies include that.", "In C₃H₄F₃S* → C₃H₄F₃* + S* nothing was followed to the gas. Its products lie where the path ended, which may be far above their lowest places. So the molecule may decompose nearly as fast as it crosses that top.", "The layer is crowded, in that its weakest molecule gains 0.6 eV less than a lone one in r²SCAN+rVV10. Any one molecule's loss can relieve that, so a fast loss may only thin the layer."]}}, "notes_on_the_results": {"doubts": ["The program warned of the cell with 5 molecules (density in vacuum).", "The program warned of the cell with 6 molecules (density in vacuum).", "The program warned of the cell with 7 molecules (density in vacuum).", "The program warned of the cell with 8 molecules (density in vacuum).", "The program warned of the cell with 9 molecules (density in vacuum).", "The program warned of the cell with 10 molecules (density in vacuum).", "The program warned of the cell with 11 molecules (density in vacuum)."]}}, "Si₃N₄": {"form": "a layer of C₃H₄SF₃ from CF₃C₂H₄SH, held by S–Si bonds, in place of some of the face's NH₂ (CF₃C₂H₄SH + NH₂* → C₃H₄SF₃* + NH₃)", "molecules_in_the_cell": 4, "molecules_per_nm2": 3.4, "height_Å": 4.1, "bonds_to_the_face": {"S–Si": {"for_each_molecule": 1.0, "mean_Å": 2.15}}, "share_of_the_face_hidden_from_above": 0.9, "widest_opening_from_above_Å": 1.9, "widest_opening_with_one_missing_Å": 4.4, "face's_protons_left_in_the_cell": {"N–H": 7}, "energy_of_adding_the_first_eV": {"r²SCAN+rVV10": -0.42, "rev-vdW-DF2": -0.42, "optB88-vdW": -0.51, "HSE06-D3(BJ)": -0.56, "ωB97M-V": -0.43, "spread": "0.14 eV (33%)"}, "loss_by_heat": {"equation": "C₃H₄F₃S* → C₃H₃F₃ + S* + H*", "doubts": ["Some of these results are doubtful; see the notes after them."], "reaction_energy_with_the_by_product_in_the_gas_eV": {"r²SCAN+rVV10": 1.6, "rev-vdW-DF2": 1.46, "optB88-vdW": 1.62, "HSE06-D3(BJ)": 1.61, "ωB97M-V": 1.63, "spread": "0.17 eV (11%)"}, "vibrations": "calculated", "notes_on_the_results": {"doubts": ["The layer is crowded, in that its weakest molecule gains 0.5 eV less than a lone one in r²SCAN+rVV10. Any one molecule's loss can relieve that, so a fast loss may only thin the layer."]}}, "notes_on_the_results": {"doubts": ["By r²SCAN+rVV10 this form wouldn't be taken up in 100 s at 100 Pa and then stay for a second, between 100 and 300 °C, so the layer may not form."]}}}, "precursor_on_a_full_layer": {"TiN(100)": {"cell": "1.78 nm², with 270 atoms in the slab and its layer, 2×2 k-points and a cutoff of 570 eV", "not_searched": ["The clean face's reaction Ru(tmm)(CO)₃ → C₇H₅O₃Ru* + H*, by C–H scission, with the H going to the face's N wasn't searched here.", "The clean face's reaction Ru(tmm)(CO)₃ → RuC₇H₆O₃*, with new covalent bonds wasn't searched here."], "whole_molecule": {"held_by": "no bond or hydrogen bond, going by distances", "shortest_distances_Å": {"its H to an inhibitor's F": 2.62}, "height_of_its_Ru_above_the_undisturbed_layer's_highest_heavy_atom_Å": 4.4, "bader_charge_of_the_bound_molecule_e": 0.02, "binding_energy_eV": {"r²SCAN+rVV10": -0.3, "rev-vdW-DF2": -0.22, "optB88-vdW": -0.37, "spread": "0.15 eV (50%)"}, "vibrations": "estimated", "desorption": {"log10_rate_constant_per_second": {"r²SCAN+rVV10": ["at once", "at once", "at once"], "rev-vdW-DF2": ["at once", "at once", "at once"], "optB88-vdW": ["at once", "at once", "at once"]}}}}, "Si₃N₄": "It wasn't calculated, since this layer isn't shown to stay at any of these temperatures, by any of the methods."}, "precursor_on_a_layer_with_one_molecule_missing": {"TiN(100)": {"cell": "1.78 nm², with 259 atoms in the slab and its layer, 2×2 k-points and a cutoff of 570 eV", "not_searched": ["The clean face's reaction Ru(tmm)(CO)₃ → C₇H₅O₃Ru* + H*, by C–H scission, with the H going to the face's N wasn't searched here.", "The clean face's reaction Ru(tmm)(CO)₃ → RuC₇H₆O₃*, with new covalent bonds wasn't searched here."], "whole_molecule": {"held_by": "no bond or hydrogen bond, going by distances", "shortest_distances_Å": {"its O to an inhibitor's F": 2.79}, "height_of_its_Ru_above_the_undisturbed_layer's_highest_heavy_atom_Å": 1.6, "bader_charge_of_the_bound_molecule_e": 0.03, "binding_energy_eV": {"r²SCAN+rVV10": -0.64, "rev-vdW-DF2": -0.47, "optB88-vdW": -0.78, "spread": "0.31 eV (48%)"}, "vibrations": "estimated", "desorption": {"log10_prefactor_per_second_at_250_C": 17.6, "log10_rate_constant_per_second": {"r²SCAN+rVV10": [11.3, 12.5, "at once"], "rev-vdW-DF2": ["at once", "at once", "at once"], "optB88-vdW": [9.6, 11.2, 12.2]}}}}, "Si₃N₄": "It wasn't calculated, since this layer isn't shown to stay at any of these temperatures, by any of the methods."}, "comparison": {"about": "These are calculated steps on ideal slabs, and no forecast of whether or where a film grows, even where the methods agree. A rule that we built on such steps called 22 of 50 published cases of selective deposition rightly (44%), where always saying “no selectivity” gets 25. What follows comes from the same states as the rates above. The precursor's uptake is how often an empty site gains it for at least a second. Where the bound molecule stays that long, every collision is assumed to count, less any that a calculated saddle before that state turns back. Otherwise it's the collisions times the chance of its likeliest reaction that leaves its central atom there. It has a range where a product can fall back or carry that atom off, or where the whole molecule, if it ignored its neighbours, would fill most sites but leaves within a second, as the further step that uses that state up takes a second or no time. Where r²SCAN+rVV10 has a by-product leave within that second, its calculated exit is the further step, and gives no range. By our own criterion the inhibitor stays where a lone molecule takes the layer's form within 100 s at 100 Pa, and then can't return to the gas within a second. A form that loses an H to a metal, or an acidic one to a bare metallic nitride's N or a metal's adsorbed O (whose hop to the metal is assumed), stays instead unless it's over 0.2 eV uphill in free energy, with that H adsorbed or gone as H₂ at 0.1 Pa, and always where we lack the H's energy. The layer is then taken to be complete, unless heat removes one of its molecules, or takes one over the top of a scission on a metal (other than a β hydrogen's), within a second, which may only thin it, and the precursor then has no rate. Nor has it where a form that wouldn't last crosses such a top, or loses one of two fragments other than H, sooner than it returns to the gas. Otherwise, where no form stays the surface is taken to be clean, though a few molecules may still break there, and where only another form does, whose layer wasn't calculated, the precursor has no rate. A layer is full by our own cut-off on what a further molecule gains, and a missing molecule's site is as it was before the inhibitor came. Further bonds, cross-links and reactions of a molecule's leftover ligands are left out, and only a few sorts of loss were searched. A form that has given off a by-product is assumed not to return, though on a hydroxylated oxide it might, by taking a neighbouring OH's proton.", "the_inhibitor's_fate": {"TiN(100)": {"note": "These leave out a possible way of decomposing, which wasn't searched.", "r²SCAN+rVV10": ["stays", "stays", "stays"], "rev-vdW-DF2": ["stays", "stays", "stays"], "optB88-vdW": ["stays", "stays", "stays"]}, "Si₃N₄": {"r²SCAN+rVV10": ["reacts too slowly to stay", "reacts too slowly to stay", "reacts too slowly to stay"], "rev-vdW-DF2": ["reacts too slowly to stay", "reacts too slowly to stay", "reacts too slowly to stay"], "optB88-vdW": ["reacts too slowly to stay", "reacts too slowly to stay", "reacts too slowly to stay"], "HSE06-D3(BJ)": ["reacts too slowly to stay", "reacts too slowly to stay", "reacts too slowly to stay"], "ωB97M-V": ["reacts too slowly to stay", "reacts too slowly to stay", "reacts too slowly to stay"]}}, "log10_of_the_precursor's_uptake_on_TiN(100)_over_that_on_Si₃N₄": {"without the inhibitor": {"r²SCAN+rVV10": ["9.8 to 14.6", "7.6 to 13.8", "4.3 to 12.1"], "rev-vdW-DF2": ["6.8 to 14.6", "3.6 to 12.0", "0.9 to 9.7"], "optB88-vdW": ["6.6 to 12.8", "3.6 to 11.2", "0.9 to 9.0"], "spread": [3.2, 4.0, 3.4]}}, "at_250_C": {"the inhibitor": "By r²SCAN+rVV10, on TiN(100) the inhibitor stays, and on Si₃N₄ it reacts too slowly to stay. On TiN(100) the layer's form lasts only if the H that it loses is carried off. On TiN(100) the layer may decompose far sooner than calculated, by a scission that wasn't searched. On TiN(100) no rate is given for the layer's loss by H₂. On Si₃N₄ the inhibitor would react in about 10^3.6 s, so a longer dose or a slightly lower barrier would leave some of it.", "without the inhibitor": "By r²SCAN+rVV10, on TiN(100) the precursor is taken up by reacting (Ru(tmm)(CO)₃ → Ru(tmm)(CO)₂* + CO*), at about 10^3 s⁻¹, or at about 10^4 s⁻¹ if the product of another path (Ru(tmm)(CO)₃ → RuC₇H₆O₃*, with new covalent bonds), which can fall back, is used up at once. On Si₃N₄ the precursor is taken up by reacting (Ru(tmm)(CO)₃ → Ru(tmm)(CO)₂* + CO), at about 10^-10 s⁻¹, or at about 10^-5 s⁻¹ if the product of another path (N–H* + Ru(tmm)(CO)₃ → N–Ru(CO)₃(tmm·H)*), which can fall back, is used up at once. Its calculated uptake is at least tenfold faster on TiN(100) by all 3 methods."}}, "run_times": {"about": "Measured hours of all the calculations that this pair draws on, most of which other records share. A card is a GPU.", "programs": ["dft", "dft", "PET-MAD-S 1.6.0", "dft-python", "simple-dftd3 1.7"], "r²SCAN+rVV10": {"core_hours": 2844.04}, "rev-vdW-DF2": {"core_hours": 205.47}, "optB88-vdW": {"core_hours": 233.3}, "HSE06-D3(BJ)": {"core_hours": 28.6, "card_hours": 0.06}, "ωB97M-V": {"core_hours": 71.7, "card_hours": 0.12}, "searches, and other runs": {"core_hours": 917.31, "card_hours": 0.25}}}